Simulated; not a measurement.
{"property": "the formation energy and dipole of a step, from a vicinal face", "crystal": "hcp Ru", "terrace": "(10-11)", "step": "the step along [-12-10] (that of faces tilted towards (0001))", "vicinal_face": "(10-12)", "PBEsol_sizes_ang": {"terraces' width": 5.95, "step's period": 2.69, "step's height": 2.04}, "series": ["The step along [-12-10] (that of faces tilted towards (0001)) on Ru(10-11), by the terraces' width", "The step along [-12-10] (that of faces tilted towards (0001)) between (10-11) terraces, on the (10-12) faces of hcp crystals, by the crystal"], "method": "Plane-wave PAW DFT in VASP 6.6.1, in r²SCAN+rVV10, PBEsol, RPBE and LDA, with the dataset Ru (made for PBE), a cutoff of 400 eV and 0.3 eV of first-order Methfessel–Paxton smearing, from which the energies are extrapolated to none. In rVV10, b is 11.95. PBEsol relaxed the atoms, keeping their symmetry, until no force passed 0.010 eV/Å, with rough real-space projectors and 48 k-points in the whole zone. Each method's energy is a single point on that structure, stretched to the method's own bulk lattice, on 234 k-points in PBEsol and as dense a mesh in the others. Each slab's energy includes a small correction for the truncation of its Ewald sum. The runs have no spin. There is no spin–orbit, zero-point or thermal term. No reconstruction was tried, though some real faces and edges have one.", "definitions": "A vicinal face is a regular staircase of terraces and steps, each one layer high. The step's energy is the face's energy less that of its terraces, for each period or length of step, so it includes the steps' interaction at this spacing. The terraces' part is read from a straight line through the energies of relaxed flat slabs of 4 to 13 layers, whose single points have 840 k-points, at as many Ru atoms for the area projected on the terrace. That fit, and the mean that gives the terrace's work function, weight the thicker slabs more. A layer is a close pair of atomic planes, and the terrace ends in a whole pair. No rotation maps this terrace onto itself, so of two steps that descend opposite ways along its mirror line, only the sum of the energies is free of convention. Each one's own depends on our counting the terraces' area by perpendicular projection. The edge can end at different rows of atoms, and 2 such endings are given, from the lowest in PBEsol up. The dipole is the fall in the work function from the flat terrace's, times the face's area for each period of step and the vacuum's permittivity, and is positive with its positive end outward. Each slab was cut from the bulk crystal with a centre of inversion, so that its two faces are alike, and no atom is held. Lengths are in Å, and atoms are listed from the outermost in. Neighbours are those within 3.15 Å as cut. An atom's move and the mean change in its distances to them are from the slab as cut. Its d centre is the mean energy of its filled d states, relative to the Fermi level.", "known_errors": "This method missed our check against 13 measured step energies, some of which are free energies at high temperature. r²SCAN+rVV10's median error was 17% (PBEsol 11%, LDA 14%, RPBE 41%), within our mark of 20%, but only 61% of clearly different pairs came in the right order, where we asked for 80%. Its eight values on Cu, Ag, Pt and Pb were all within 20%, and two on TiN(100) within 31%. On Nb(110) it was five times the measured value, whose surface probably held oxygen. Its dipoles were 28% under the measured one on Cu(111), and 76% under on Pt(111). In PBEsol tests, steps' energies on Cu(111), Cu(100), Ru(0001), Mo(110) and Ir(111) stayed within ±1.5% in slabs 16 to 24 Å thick. Al's were up to 17% higher at 18 Å than at 24 Å with a denser k-mesh and wider smearing, and their dipoles were up to 3.5 times as large, or of the other sign. From 24 to 36 Å, four of Al's then stayed within ±3%, though their dipoles still moved by 10 to 28%. One on Ir(110) varied by ±9% from 18 to 30 Å, one on Pb(100) by ±10% from 18 to 24 Å, and one on Pb(111) by ±13% from 18 to 36 Å. On wide terraces of Cu and Ag, a k-mesh 1.7 times as dense each way moved them by 1 to 3%. Relaxing in each method moved those on Cu, Ru, Mo and TiN(100) by at most 0.5%. None of 13 steps found a lower structure when shaken in a cell twice as long.", "endings": [{"ending": "the first, in which the atom with fewest neighbours is Ru, with 7", "step_energy_meV_per_period": {"r²SCAN+rVV10": 403, "PBEsol": 412, "RPBE": 324, "LDA": 435}, "step_energy_meV_per_ang": {"r²SCAN+rVV10": 149.2, "PBEsol": 153.4, "RPBE": 118.6, "LDA": 162.8}, "agreement": "The methods agree on its sign, and their range is 28% of their mean.", "changes_in_PBEsol's_energy_per_period_in_numerical_checks": {"a slab about 13 Å thick in place of 18": "-6 meV (2%)", "a k-mesh about 1.25 times as coarse each way": "-1 meV (0%)", "the two flat slabs of the nearest thicknesses in place of the line through all": "+2 meV (0%)"}, "trial_with_spin": "In r²SCAN+rVV10, on the relaxation's k-mesh and begun with 1 μB on each transition-metal atom, the thinner slab kept no moment over 0.05 μB.", "vicinal_face's_surface_energy_J_per_m2": {"r²SCAN+rVV10": 3.699, "PBEsol": 3.564, "RPBE": 2.827, "LDA": 3.75}, "vicinal_face's_work_function_eV": {"r²SCAN+rVV10": 4.67, "PBEsol": 4.69, "RPBE": 4.41, "LDA": 4.94}, "step_dipole_debye_per_period": {"r²SCAN+rVV10": 0.169, "PBEsol": 0.163, "RPBE": 0.153, "LDA": 0.159}, "change_in_PBEsol's_dipole_on_the_thinner_slab": "+0.003 debye (2%)", "in_PBEsol": {"missing_neighbours_per_period_beyond_the_terraces'": 1.38, "estimate_from_the_terrace's_energy_and_square_roots_of_neighbour_counts_meV_per_period": 567, "fall_in_the_step's_energy_by_relaxation_meV_per_period": 65, "slab": {"face": "(10-12)", "atoms": {"Ru": 22}, "thickness_in_the_terrace's_layers": 8.9, "cell_ang": [[2.687, 0.0, 0.0], [0.0, 6.292, 0.0], [0.0, 0.0, 28.7]], "upper_face's_atoms_that_lack_neighbours": ["Ru at 0.67 1.84 22.55; 7 neighbours; moved by +0.00 +0.01 -0.15; bonds -2.7%; d centre -2.60 eV", "Ru at 2.02 6.15 21.61; 9 neighbours; moved by +0.00 +0.03 -0.05; bonds -0.9%; d centre -2.80 eV", "Ru at 2.02 3.53 21.14; 10 neighbours; moved by +0.00 -0.03 +0.01; bonds -0.6%; d centre -2.94 eV"]}}}, {"ending": "the second, in which the atom with fewest neighbours is Ru, with 7", "step_energy_meV_per_period": {"r²SCAN+rVV10": 470, "PBEsol": 474, "RPBE": 388, "LDA": 499}, "step_energy_meV_per_ang": {"r²SCAN+rVV10": 174.2, "PBEsol": 176.5, "RPBE": 142.4, "LDA": 186.4}, "agreement": "The methods agree on its sign, and their range is 24% of their mean.", "changes_in_PBEsol's_energy_per_period_in_numerical_checks": {"a slab about 13 Å thick in place of 18": "-4 meV (1%)", "a k-mesh about 1.25 times as coarse each way": "+0 meV (0%)", "the two flat slabs of the nearest thicknesses in place of the line through all": "+2 meV (0%)"}, "trial_with_spin": "In r²SCAN+rVV10, on the relaxation's k-mesh and begun with 1 μB on each transition-metal atom, the thinner slab kept up to 0.41 μB on an atom, and changed in energy by -4 meV for each period of step, with its terrace and all that lies beneath.", "vicinal_face's_surface_energy_J_per_m2": {"r²SCAN+rVV10": 3.762, "PBEsol": 3.623, "RPBE": 2.887, "LDA": 3.81}, "vicinal_face's_work_function_eV": {"r²SCAN+rVV10": 4.58, "PBEsol": 4.62, "RPBE": 4.33, "LDA": 4.87}, "step_dipole_debye_per_period": {"r²SCAN+rVV10": 0.208, "PBEsol": 0.196, "RPBE": 0.192, "LDA": 0.188}, "change_in_PBEsol's_dipole_on_the_thinner_slab": "+0.004 debye (2%)", "in_PBEsol": {"missing_neighbours_per_period_beyond_the_terraces'": 1.38, "estimate_from_the_terrace's_energy_and_square_roots_of_neighbour_counts_meV_per_period": 610, "fall_in_the_step's_energy_by_relaxation_meV_per_period": 92, "slab": {"face": "(10-12)", "atoms": {"Ru": 22}, "thickness_in_the_terrace's_layers": 8.9, "cell_ang": [[2.687, 0.0, 0.0], [0.0, 6.292, 0.0], [0.0, 0.0, 28.2]], "upper_face's_atoms_that_lack_neighbours": ["Ru at 1.34 2.14 22.07; 7 neighbours; moved by +0.00 +0.02 -0.12; bonds -2.3%; d centre -2.52 eV", "Ru at 1.34 5.85 21.55; 8 neighbours; moved by +0.00 +0.01 -0.12; bonds -1.6%; d centre -2.66 eV", "Ru at 0.00 3.82 20.68; 11 neighbours; moved by +0.00 -0.02 +0.05; bonds -0.4%; d centre -3.14 eV"]}}}], "terrace's_surface_energy_J_per_m2": {"r²SCAN+rVV10": 3.511, "PBEsol": 3.354, "RPBE": 2.674, "LDA": 3.523}, "terrace's_work_function_eV": {"r²SCAN+rVV10": 5.04, "PBEsol": 5.06, "RPBE": 4.74, "LDA": 5.3}, "bulk_lattices_ang": {"r²SCAN+rVV10": {"a": 2.701, "c": 4.253}, "PBEsol": {"a": 2.687, "c": 4.235}, "RPBE": {"a": 2.728, "c": 4.299}, "LDA": {"a": 2.675, "c": 4.219}}, "doubts": ["Some of these results are doubtful; see the notes after them."], "notes_on_the_results": {"doubts": ["Of the second ending: In r²SCAN+rVV10, spin lowers the thinner slab by 4 meV for each period of step, so that method's values, which are without spin, aren't of its lowest state. The other methods weren't tried with spin."]}, "run_times": ["r²SCAN+rVV10 fit of a bulk lattice, in VASP (2 atoms): 517 s on 16 vCPUs (AMD EPYC).", "PBEsol fit of a bulk lattice, in VASP (2 atoms): 189 s on 16 vCPUs (AMD EPYC).", "RPBE fit of a bulk lattice, in VASP (2 atoms): 158 s on 16 vCPUs (AMD EPYC).", "LDA fit of a bulk lattice, in VASP (2 atoms): 156 s on 16 vCPUs (AMD EPYC).", "PBEsol relaxation of a slab, in VASP, 14 runs (8 to 26 atoms): 144 to 5,032 s each on 16 vCPUs (AMD EPYC).", "r²SCAN+rVV10 single point of a slab, in VASP, 15 runs (8 to 26 atoms): 113 to 5,317 s each on 16 vCPUs (AMD EPYC, Intel Xeon).", "PBEsol single point of a slab, in VASP, 16 runs (8 to 26 atoms): 205 to 2,542 s each on 16 vCPUs (AMD EPYC, Intel Xeon).", "RPBE single point of a slab, in VASP, 12 runs (8 to 26 atoms): 185 to 3,189 s each on 16 vCPUs (AMD EPYC, Intel Xeon).", "LDA single point of a slab, in VASP, 12 runs (8 to 26 atoms): 128 to 3,159 s each on 16 vCPUs (AMD EPYC)."]}